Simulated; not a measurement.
{"formula": "C2H10Co2F4N2O6P2", "space_group": "C2/c", "property": "electric field gradients and quadrupole couplings", "method": {"name": "r²SCAN+rVV10", "program": "dft", "known_error": "In our tests on 74 crystals, none a known magnet or with a U, 83 quadrupole couplings lay typically 10% from the measured ones, but small ones can be far off, and in four salts with nearly degenerate d orbitals Fe's Mössbauer splittings were mostly 1.6 to 3 times too large."}, "notes": ["The gradients are for atoms at rest. Vzz is the tensor's principal value of largest size. A coupling is the size of eQVzz/h, for the isotope's tabulated quadrupole moment Q (Stone, IAEA, INDC(NDS)-0833, 2021). A site's number counts its element's sites in the structure's order.", "The gradients are those of the magnetic state, whose order, uneven filling of the orbitals or slight distortion can give a site a gradient or an asymmetry that the structure's symmetry forbids. Where it makes a site's atoms differ, the largest is given. An NQR line leaves out the hyperfine field of that order, which would split it.", "Our tests had no ²H, and no ¹⁴N in a molecule. Where water or a CH₃, NH₃ or NH₄ group turns, a measured coupling is an average, and can be far smaller.", "The remaining notes are on the crystal's structure and ground state.", "Without a U, the gap in r²SCAN+rVV10 of a compound with moments on an open d shell can be several times too narrow.", "r²SCAN+rVV10 can choose the wrong magnetic order, or give one to a crystal that really has none."], "structure": {"cell": {"a": 5.573, "b": 16.751, "c": 11.592, "beta": 93.54}, "sites": [["N", "8f", 0.2498, 0.1471, 0.4379], ["H", "8f", -0.0048, 0.238, 0.4442], ["H", "8f", 0.0677, 0.363, 0.5646], ["H", "8f", 0.1678, 0.1229, 0.3634], ["H", "8f", 0.1904, 0.1153, 0.5076], ["H", "8f", 0.2477, 0.2377, 0.6315], ["Co", "8f", 0.215, 0.4695, 0.821], ["C", "8f", 0.1904, 0.2325, 0.4452], ["P", "8f", 0.1984, 0.0764, 0.9029], ["O", "8f", 0.0679, 0.0588, 0.6159], ["O", "8f", 0.1395, 0.4822, 0.1548], ["O", "8f", 0.2268, 0.4054, 0.9722], ["F", "4e", 0, 0.0868, 0.25], ["F", "4e", 0, 0.6166, 0.25], ["F", "8f", 0.2345, 0.1587, 0.8398]], "relaxed_in": "r²SCAN+rVV10", "starting_structure": "a measured one from the Crystallography Open Database"}, "values": {"sites": {"N": {"Vzz_1e21_V_per_m2": 3.01, "asymmetry": 0.07, "isotope": "14N", "quadrupole_coupling_size_MHz": 1.49, "highest_NQR_line_MHz": 1.14}, "H1": {"Vzz_1e21_V_per_m2": 2.66, "asymmetry": 0.06, "isotope": "2H", "quadrupole_coupling_size_MHz": 0.184, "highest_NQR_line_MHz": 0.141}, "H2": {"Vzz_1e21_V_per_m2": 2.68, "asymmetry": 0.07, "isotope": "2H", "quadrupole_coupling_size_MHz": 0.185, "highest_NQR_line_MHz": 0.142}, "H3": {"Vzz_1e21_V_per_m2": 2.58, "asymmetry": 0.06, "isotope": "2H", "quadrupole_coupling_size_MHz": 0.178, "highest_NQR_line_MHz": 0.136}, "H4": {"Vzz_1e21_V_per_m2": 2.43, "asymmetry": 0.05, "isotope": "2H", "quadrupole_coupling_size_MHz": 0.168, "highest_NQR_line_MHz": 0.128}, "H5": {"Vzz_1e21_V_per_m2": 2.63, "asymmetry": 0.06, "isotope": "2H", "quadrupole_coupling_size_MHz": 0.181, "highest_NQR_line_MHz": 0.139}, "Co": {"Vzz_1e21_V_per_m2": 9.73, "asymmetry": 0.34, "Vzz_axis": "at 61° to its shortest bond (to F)", "isotope": "59Co", "quadrupole_coupling_size_MHz": 98.8, "highest_NQR_line_MHz": 20.9}, "C": {"Vzz_1e21_V_per_m2": 3.24, "asymmetry": 0.36}, "P": {"Vzz_1e21_V_per_m2": 6.9, "asymmetry": 0.05}, "O1": {"Vzz_1e21_V_per_m2": 9.25, "asymmetry": 0.31, "isotope": "17O", "quadrupole_coupling_size_MHz": 5.73, "highest_NQR_line_MHz": 1.69}, "O2": {"Vzz_1e21_V_per_m2": 9.14, "asymmetry": 0.31, "isotope": "17O", "quadrupole_coupling_size_MHz": 5.66, "highest_NQR_line_MHz": 1.67}, "O3": {"Vzz_1e21_V_per_m2": 8.98, "asymmetry": 0.33, "isotope": "17O", "quadrupole_coupling_size_MHz": 5.56, "highest_NQR_line_MHz": 1.63}, "F1": {"Vzz_1e21_V_per_m2": 4.69, "asymmetry": 0.12}, "F2": {"Vzz_1e21_V_per_m2": -7.1, "asymmetry": 0.03}, "F3": {"Vzz_1e21_V_per_m2": 16.8, "asymmetry": 0.03}}}, "ground_state": {"method": "r²SCAN+rVV10", "program": "dft", "energy_above_hull_meV_per_atom": 40, "magnetic_order": "antiferromagnetic"}, "notes_on_the_results": {"notes": ["By Löwdin's projections, Co's d orbitals hold 7.24 electrons, and dxy + dx²−y² − (dxz + dyz)/2 − dz² is +0.33, with z along the axis of Vzz. These counts move charge from anions to cations, so they compare only between sites with like neighbours, and to about 0.03 electron. A positive imbalance makes Vzz more positive, but uneven p orbitals, which aren't counted, often outweigh it."]}, "run_times": {"this_property": ["r²SCAN+rVV10 single point with electric field gradients, with its SCF unconverged (112 atoms, 48 k-points, spin-polarised): 32 min on 16 vCPUs (AMD EPYC).", "r²SCAN+rVV10 single point with electric field gradients (112 atoms, 48 k-points, spin-polarised): 16 min on 16 vCPUs (AMD EPYC).", "r²SCAN+rVV10 single point, with its SCF unconverged (112 atoms, 48 k-points, spin-polarised): 30 min on 16 vCPUs (AMD EPYC).", "r²SCAN+rVV10 single point (112 atoms, 48 k-points, spin-polarised): 49 min on 32 vCPUs (Intel Xeon).", "Together these used 47 vCPU-hours."]}}